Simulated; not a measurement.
{"series": "surface segregation, as the face changes (dopant: N; crystal: Ge; cover: none)", "what_changes": "the face", "about": "These values are gathered from the members' own records, and the series may have further members that aren't given here. A pair of members is compared in the methods that have both. The methods disagree on it if two put it in opposite orders, each by more than any stated margin, and it's otherwise too close to tell if one is within that margin. Signs are counted likewise. A percentage is null where the mean size is within the margin. Agreement between methods doesn't show that they're right.", "quantities": [{"quantity": "the segregation energy from a deep layer to the lowest site in the outermost layer of the atoms that it replaces, with any cover left in place, in eV", "methods_and_checks": ["Plane-wave PAW DFT on slabs in the DFT code, with no zero-point terms. The structures were relaxed with r²SCAN+rVV10, and any other method is a single point on those. This sort of step missed our check against measurements. Against 6 measured segregation enthalpies on Si(001) and Ge(001), r²SCAN+rVV10 was off by 0.29 eV on average (53% of their mean size), and too low in 4. On the same structures the error was 0.30 eV (53%) in HSE06-D3(BJ), 0.26 eV (47%) in rev-vdW-DF2, 0.28 eV (51%) in RPBE. Of 9 differences over 0.3 eV between those cases, r²SCAN+rVV10 had the right sign in 8, and was off by 0.39 eV (72%) on average. The references are all one laboratory's, from growth that may not have reached equilibrium, and no compound was checked. RPBE has no dispersion term, so can put a state that dispersion binds, as it does a large adsorbed molecule, far too high. The methods' agreement is therefore also counted without it. "], "members": [{"member": "(001)-2×1, in a cell of four dimers", "note": "Its own record lists a doubt. The program warned of one of its states in HSE06-D3(BJ).", "r²SCAN+rVV10": -1.87, "HSE06-D3(BJ)": -1.84, "rev-vdW-DF2": -1.57, "RPBE": -1.6}, {"member": "(111)-2×2 with adatoms", "note": "Its own record lists a doubt. On a finer k-mesh, r²SCAN+rVV10 gives -0.28 eV.", "r²SCAN+rVV10": -0.32, "HSE06-D3(BJ)": -0.57, "rev-vdW-DF2": 0.23, "RPBE": 0.26}], "agreement": {"margin": 0.03, "all methods but RPBE": {"on_each_member's_sign": {"agree": 1, "disagree": 1}, "on_each_pair's_order": {"agree": 1, "disagree": 0}}, "all methods": {"on_each_member's_sign": {"agree": 1, "disagree": 1}, "on_each_pair's_order": {"agree": 1, "disagree": 0}}, "HSE06-D3(BJ) against r²SCAN+rVV10": {"on_each_member's_sign": {"agree": 2, "disagree": 0}, "on_each_pair's_order": {"agree": 1, "disagree": 0}, "mean_difference": -0.11, "mean_absolute_difference_as_percent_of_the_mean_size": 12.8, "mean_absolute_difference_in_changes_between_members_as_percent_of_their_mean_size": 18.1}, "rev-vdW-DF2 against r²SCAN+rVV10": {"on_each_member's_sign": {"agree": 1, "disagree": 1}, "on_each_pair's_order": {"agree": 1, "disagree": 0}, "mean_difference": 0.425, "mean_absolute_difference_as_percent_of_the_mean_size": 38.8, "mean_absolute_difference_in_changes_between_members_as_percent_of_their_mean_size": 16.1}, "RPBE against r²SCAN+rVV10": {"on_each_member's_sign": {"agree": 1, "disagree": 1}, "on_each_pair's_order": {"agree": 1, "disagree": 0}, "mean_difference": 0.425, "mean_absolute_difference_as_percent_of_the_mean_size": 38.8, "mean_absolute_difference_in_changes_between_members_as_percent_of_their_mean_size": 20.0}}}, {"quantity": "the segregation energy from a deep layer to the lowest site in the second outermost layer of the atoms that it replaces, with any cover left in place, in eV", "methods_and_checks": ["Plane-wave PAW DFT on slabs in the DFT code, with no zero-point terms. The structures were relaxed with r²SCAN+rVV10, and any other method is a single point on those. This sort of step missed our check against measurements. Against 6 measured segregation enthalpies on Si(001) and Ge(001), r²SCAN+rVV10 was off by 0.29 eV on average (53% of their mean size), and too low in 4. On the same structures the error was 0.30 eV (53%) in HSE06-D3(BJ), 0.26 eV (47%) in rev-vdW-DF2, 0.28 eV (51%) in RPBE. Of 9 differences over 0.3 eV between those cases, r²SCAN+rVV10 had the right sign in 8, and was off by 0.39 eV (72%) on average. The references are all one laboratory's, from growth that may not have reached equilibrium, and no compound was checked. RPBE has no dispersion term, so can put a state that dispersion binds, as it does a large adsorbed molecule, far too high. The methods' agreement is therefore also counted without it. "], "members": [{"member": "(001)-2×1, in a cell of four dimers", "note": "Its own record lists a doubt. On a finer k-mesh, r²SCAN+rVV10 gives -0.95 eV.", "r²SCAN+rVV10": -1.04, "HSE06-D3(BJ)": -1.14, "rev-vdW-DF2": -0.93, "RPBE": -0.92}, {"member": "(111)-2×2 with adatoms", "note": "Its own record lists a doubt. On a finer k-mesh, r²SCAN+rVV10 gives -1.55 eV.", "r²SCAN+rVV10": -1.59, "HSE06-D3(BJ)": -1.73, "rev-vdW-DF2": -1.24, "RPBE": -1.44}], "agreement": {"margin": 0.03, "all methods but RPBE": {"on_each_member's_sign": {"agree": 2, "disagree": 0}, "on_each_pair's_order": {"agree": 1, "disagree": 0}}, "all methods": {"on_each_member's_sign": {"agree": 2, "disagree": 0}, "on_each_pair's_order": {"agree": 1, "disagree": 0}}, "HSE06-D3(BJ) against r²SCAN+rVV10": {"on_each_member's_sign": {"agree": 2, "disagree": 0}, "on_each_pair's_order": {"agree": 1, "disagree": 0}, "mean_difference": -0.12, "mean_absolute_difference_as_percent_of_the_mean_size": 9.1, "mean_absolute_difference_in_changes_between_members_as_percent_of_their_mean_size": 7.3}, "rev-vdW-DF2 against r²SCAN+rVV10": {"on_each_member's_sign": {"agree": 2, "disagree": 0}, "on_each_pair's_order": {"agree": 1, "disagree": 0}, "mean_difference": 0.23, "mean_absolute_difference_as_percent_of_the_mean_size": 17.5, "mean_absolute_difference_in_changes_between_members_as_percent_of_their_mean_size": 43.6}, "RPBE against r²SCAN+rVV10": {"on_each_member's_sign": {"agree": 2, "disagree": 0}, "on_each_pair's_order": {"agree": 1, "disagree": 0}, "mean_difference": 0.135, "mean_absolute_difference_as_percent_of_the_mean_size": 10.3, "mean_absolute_difference_in_changes_between_members_as_percent_of_their_mean_size": 5.5}}}]}